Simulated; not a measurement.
{"series": "Core levels after adsorption of iPrOH on metals with adsorbed O", "what_changes": "the metal, with its usual cover of O", "about": "These values are gathered from the members' own records, and the series may have further members that aren't given here. A pair of members is compared in the methods that have both. The methods disagree on it if two put it in opposite orders, each by more than any stated margin, and it's otherwise too close to tell if one is within that margin. Signs are counted likewise. A percentage is null where the mean size is within the margin. Agreement between methods doesn't show that they're right.", "quantities": [{"quantity": "O 1s binding energy from the Fermi level, in eV", "methods_and_checks": ["Plane-wave PAW DFT in VASP 6.6.1, as the difference of total energies with and without a core hole, corrected on a surface for the hole's periodic images. Each functional takes the same structure, which r²SCAN+rVV10 in our DFT code relaxed, mostly from a learned potential's proposal. Each element's binding energies are tied to one measured line, so the functionals' agreement on their size shows little, and it's their changes between members that test them. The runs have a frozen core, and on our test molecules r²SCAN's 2p shifts of Al, Si, P and S were on average 6 to 7% larger than all-electron PySCF's, by up to 0.6 eV, and some metals' were off by as large a share or more. A small shift whose initial- and final-state parts nearly cancel can be off by a larger one. A member with unlike atoms of an element gives the sort that its note names. Unless the quantity names an element, that atom can be of another element from one member to the next, as the one that binds comes first. Outside metals each face has its own zero, its vacuum level, so a change of binding energy between faces includes that of their potentials, and spectra wouldn't show it as it stands. Members can differ in their site and coverage, and their own records have the known errors."], "members": [{"member": "Mo(110), with half a layer of O in threefold hollows (2×1)", "note": "1s of O in iPrOH, bonded to H and C, and to 2 Mo of the surface", "r²SCAN": 533.61, "RPBE": 533.58, "PBEsol": 533.62}, {"member": "Ru(0001), with a quarter layer of O in hcp hollows (2×2)", "note": "1s of O in iPrOH, bonded to H and C, and to Ru of the surface", "r²SCAN": 532.94, "RPBE": 532.95, "PBEsol": 532.96}, {"member": "Ir(111), with a quarter layer of O in fcc hollows (2×2)", "note": "1s of O in iPrOH, bonded to H and C, and to Ir of the surface", "r²SCAN": 532.68, "RPBE": 532.73, "PBEsol": 532.75}], "agreement": {"margin": 0.1, "all methods": {"on_each_member's_sign": {"agree": 3, "disagree": 0}, "on_each_pair's_order": {"agree": 3, "disagree": 0}}, "RPBE against r²SCAN": {"on_each_member's_sign": {"agree": 3, "disagree": 0}, "on_each_pair's_order": {"agree": 3, "disagree": 0}, "mean_difference": 0.01, "mean_absolute_difference_as_percent_of_the_mean_size": 0.0, "mean_absolute_difference_in_changes_between_members_as_percent_of_their_mean_size": 8.6}, "PBEsol against r²SCAN": {"on_each_member's_sign": {"agree": 3, "disagree": 0}, "on_each_pair's_order": {"agree": 3, "disagree": 0}, "mean_difference": 0.0333, "mean_absolute_difference_as_percent_of_the_mean_size": 0.0, "mean_absolute_difference_in_changes_between_members_as_percent_of_their_mean_size": 6.5}}}, {"quantity": "shift from free iPrOH's O bonded to H and C, in eV", "methods_and_checks": ["Plane-wave PAW DFT in VASP 6.6.1, as the difference of total energies with and without a core hole, corrected on a surface for the hole's periodic images. Each functional takes the same structure, which r²SCAN+rVV10 in our DFT code relaxed, mostly from a learned potential's proposal. Each element's binding energies are tied to one measured line, so the functionals' agreement on their size shows little, and it's their changes between members that test them. The runs have a frozen core, and on our test molecules r²SCAN's 2p shifts of Al, Si, P and S were on average 6 to 7% larger than all-electron PySCF's, by up to 0.6 eV, and some metals' were off by as large a share or more. A small shift whose initial- and final-state parts nearly cancel can be off by a larger one. A member with unlike atoms of an element gives the sort that its note names. Unless the quantity names an element, that atom can be of another element from one member to the next, as the one that binds comes first. Outside metals each face has its own zero, its vacuum level, so a change of binding energy between faces includes that of their potentials, and spectra wouldn't show it as it stands. Members can differ in their site and coverage, and their own records have the known errors."], "members": [{"member": "Mo(110), with half a layer of O in threefold hollows (2×1)", "note": "1s of O in iPrOH, bonded to H and C, and to 2 Mo of the surface; counted from free iPrOH's O bonded to H and C", "r²SCAN": 0.21, "RPBE": 0.02, "PBEsol": 0.21}, {"member": "Ru(0001), with a quarter layer of O in hcp hollows (2×2)", "note": "1s of O in iPrOH, bonded to H and C, and to Ru of the surface; counted from free iPrOH's O bonded to H and C", "r²SCAN": -0.34, "RPBE": -0.48, "PBEsol": -0.3}, {"member": "Ir(111), with a quarter layer of O in fcc hollows (2×2)", "note": "1s of O in iPrOH, bonded to H and C, and to Ir of the surface; counted from free iPrOH's O bonded to H and C", "r²SCAN": -0.1, "RPBE": -0.26, "PBEsol": -0.08}], "agreement": {"margin": 0.1, "all methods": {"on_each_member's_sign": {"agree": 1, "disagree": 0, "too_close_to_tell": 2}, "on_each_pair's_order": {"agree": 3, "disagree": 0}}, "RPBE against r²SCAN": {"on_each_member's_sign": {"agree": 1, "disagree": 0, "too_close_to_tell": 2}, "on_each_pair's_order": {"agree": 3, "disagree": 0}, "mean_difference": -0.163, "mean_absolute_difference_as_percent_of_the_mean_size": 75.4, "mean_absolute_difference_in_changes_between_members_as_percent_of_their_mean_size": 9.1}, "PBEsol against r²SCAN": {"on_each_member's_sign": {"agree": 2, "disagree": 0, "too_close_to_tell": 1}, "on_each_pair's_order": {"agree": 3, "disagree": 0}, "mean_difference": 0.02, "mean_absolute_difference_as_percent_of_the_mean_size": 9.2, "mean_absolute_difference_in_changes_between_members_as_percent_of_their_mean_size": 7.3}}}, {"quantity": "C 1s binding energy from the Fermi level, in eV", "methods_and_checks": ["Plane-wave PAW DFT in VASP 6.6.1, as the difference of total energies with and without a core hole, corrected on a surface for the hole's periodic images. Each functional takes the same structure, which r²SCAN+rVV10 in our DFT code relaxed, mostly from a learned potential's proposal. Each element's binding energies are tied to one measured line, so the functionals' agreement on their size shows little, and it's their changes between members that test them. The runs have a frozen core, and on our test molecules r²SCAN's 2p shifts of Al, Si, P and S were on average 6 to 7% larger than all-electron PySCF's, by up to 0.6 eV, and some metals' were off by as large a share or more. A small shift whose initial- and final-state parts nearly cancel can be off by a larger one. A member with unlike atoms of an element gives the sort that its note names. Unless the quantity names an element, that atom can be of another element from one member to the next, as the one that binds comes first. Outside metals each face has its own zero, its vacuum level, so a change of binding energy between faces includes that of their potentials, and spectra wouldn't show it as it stands. Members can differ in their site and coverage, and their own records have the known errors."], "members": [{"member": "Mo(110), with half a layer of O in threefold hollows (2×1)", "note": "1s of C in iPrOH, bonded to H, O and 2 C", "r²SCAN": 286.84, "RPBE": 286.77, "PBEsol": 286.76}, {"member": "Ru(0001), with a quarter layer of O in hcp hollows (2×2)", "note": "1s of C in iPrOH, bonded to H, O and 2 C", "r²SCAN": 286.44, "RPBE": 286.43, "PBEsol": 286.38}, {"member": "Ir(111), with a quarter layer of O in fcc hollows (2×2)", "note": "1s of C in iPrOH, bonded to H, O and 2 C", "r²SCAN": 286.11, "RPBE": 286.13, "PBEsol": 286.1}], "agreement": {"margin": 0.1, "all methods": {"on_each_member's_sign": {"agree": 3, "disagree": 0}, "on_each_pair's_order": {"agree": 3, "disagree": 0}}, "RPBE against r²SCAN": {"on_each_member's_sign": {"agree": 3, "disagree": 0}, "on_each_pair's_order": {"agree": 3, "disagree": 0}, "mean_difference": -0.02, "mean_absolute_difference_as_percent_of_the_mean_size": 0.0, "mean_absolute_difference_in_changes_between_members_as_percent_of_their_mean_size": 12.3}, "PBEsol against r²SCAN": {"on_each_member's_sign": {"agree": 3, "disagree": 0}, "on_each_pair's_order": {"agree": 3, "disagree": 0}, "mean_difference": -0.05, "mean_absolute_difference_as_percent_of_the_mean_size": 0.0, "mean_absolute_difference_in_changes_between_members_as_percent_of_their_mean_size": 9.6}}}, {"quantity": "shift from free iPrOH's C bonded to H, O and 2 C, in eV", "methods_and_checks": ["Plane-wave PAW DFT in VASP 6.6.1, as the difference of total energies with and without a core hole, corrected on a surface for the hole's periodic images. Each functional takes the same structure, which r²SCAN+rVV10 in our DFT code relaxed, mostly from a learned potential's proposal. Each element's binding energies are tied to one measured line, so the functionals' agreement on their size shows little, and it's their changes between members that test them. The runs have a frozen core, and on our test molecules r²SCAN's 2p shifts of Al, Si, P and S were on average 6 to 7% larger than all-electron PySCF's, by up to 0.6 eV, and some metals' were off by as large a share or more. A small shift whose initial- and final-state parts nearly cancel can be off by a larger one. A member with unlike atoms of an element gives the sort that its note names. Unless the quantity names an element, that atom can be of another element from one member to the next, as the one that binds comes first. Outside metals each face has its own zero, its vacuum level, so a change of binding energy between faces includes that of their potentials, and spectra wouldn't show it as it stands. Members can differ in their site and coverage, and their own records have the known errors."], "members": [{"member": "Mo(110), with half a layer of O in threefold hollows (2×1)", "note": "1s of C in iPrOH, bonded to H, O and 2 C; counted from free iPrOH's C bonded to H, O and 2 C", "r²SCAN": -0.31, "RPBE": -0.49, "PBEsol": -0.39}, {"member": "Ru(0001), with a quarter layer of O in hcp hollows (2×2)", "note": "1s of C in iPrOH, bonded to H, O and 2 C; counted from free iPrOH's C bonded to H, O and 2 C", "r²SCAN": -0.6, "RPBE": -0.72, "PBEsol": -0.62}, {"member": "Ir(111), with a quarter layer of O in fcc hollows (2×2)", "note": "1s of C in iPrOH, bonded to H, O and 2 C; counted from free iPrOH's C bonded to H, O and 2 C", "r²SCAN": -0.43, "RPBE": -0.57, "PBEsol": -0.47}], "agreement": {"margin": 0.1, "all methods": {"on_each_member's_sign": {"agree": 3, "disagree": 0}, "on_each_pair's_order": {"agree": 2, "disagree": 0, "too_close_to_tell": 1}}, "RPBE against r²SCAN": {"on_each_member's_sign": {"agree": 3, "disagree": 0}, "on_each_pair's_order": {"agree": 2, "disagree": 0, "too_close_to_tell": 1}, "mean_difference": -0.147, "mean_absolute_difference_as_percent_of_the_mean_size": 32.8, "mean_absolute_difference_in_changes_between_members_as_percent_of_their_mean_size": 20.7}, "PBEsol against r²SCAN": {"on_each_member's_sign": {"agree": 3, "disagree": 0}, "on_each_pair's_order": {"agree": 2, "disagree": 0, "too_close_to_tell": 1}, "mean_difference": -0.0467, "mean_absolute_difference_as_percent_of_the_mean_size": 10.4, "mean_absolute_difference_in_changes_between_members_as_percent_of_their_mean_size": 20.7}}}, {"quantity": "shift from free iPrOH's C bonded to 3 H and C, in eV", "methods_and_checks": ["Plane-wave PAW DFT in VASP 6.6.1, as the difference of total energies with and without a core hole, corrected on a surface for the hole's periodic images. Each functional takes the same structure, which r²SCAN+rVV10 in our DFT code relaxed, mostly from a learned potential's proposal. Each element's binding energies are tied to one measured line, so the functionals' agreement on their size shows little, and it's their changes between members that test them. The runs have a frozen core, and on our test molecules r²SCAN's 2p shifts of Al, Si, P and S were on average 6 to 7% larger than all-electron PySCF's, by up to 0.6 eV, and some metals' were off by as large a share or more. A small shift whose initial- and final-state parts nearly cancel can be off by a larger one. A member with unlike atoms of an element gives the sort that its note names. Unless the quantity names an element, that atom can be of another element from one member to the next, as the one that binds comes first. Outside metals each face has its own zero, its vacuum level, so a change of binding energy between faces includes that of their potentials, and spectra wouldn't show it as it stands. Members can differ in their site and coverage, and their own records have the known errors."], "members": [{"member": "Mo(110), with half a layer of O in threefold hollows (2×1)", "note": "1s of C in iPrOH, bonded to 3 H and C; counted from free iPrOH's C bonded to 3 H and C (the mean of 2 such atoms, at 290.64 eV in r²SCAN, which lie from 290.56 to 290.73); its own record has a doubt. With a hole in every cell the work function is under 2 eV, so the species probably draws too many electrons.", "r²SCAN": -0.17, "RPBE": -0.23, "PBEsol": -0.2}, {"member": "Ru(0001), with a quarter layer of O in hcp hollows (2×2)", "note": "1s of C in iPrOH, bonded to 3 H and C; counted from free iPrOH's C bonded to 3 H and C (the mean of 2 such atoms, at 290.64 eV in r²SCAN, which lie from 290.56 to 290.73); its own record has a doubt. With a hole in every cell the work function is under 2 eV, so the species probably draws too many electrons.", "r²SCAN": -0.33, "RPBE": -0.34, "PBEsol": -0.31}, {"member": "Ir(111), with a quarter layer of O in fcc hollows (2×2)", "note": "1s of C in iPrOH, bonded to 3 H and C; counted from free iPrOH's C bonded to 3 H and C (the mean of 2 such atoms, at 290.64 eV in r²SCAN, which lie from 290.56 to 290.73); its own record has a doubt. With a hole in every cell the work function is under 2 eV, so the species probably draws too many electrons.", "r²SCAN": -0.15, "RPBE": -0.18, "PBEsol": -0.17}], "agreement": {"margin": 0.1, "all methods": {"on_each_member's_sign": {"agree": 3, "disagree": 0}, "on_each_pair's_order": {"agree": 2, "disagree": 0, "too_close_to_tell": 1}}, "RPBE against r²SCAN": {"on_each_member's_sign": {"agree": 3, "disagree": 0}, "on_each_pair's_order": {"agree": 2, "disagree": 0, "too_close_to_tell": 1}, "mean_difference": -0.0333, "mean_absolute_difference_as_percent_of_the_mean_size": 15.4, "mean_absolute_difference_in_changes_between_members_as_percent_of_their_mean_size": 27.8}, "PBEsol against r²SCAN": {"on_each_member's_sign": {"agree": 3, "disagree": 0}, "on_each_pair's_order": {"agree": 2, "disagree": 0, "too_close_to_tell": 1}, "mean_difference": -0.01, "mean_absolute_difference_as_percent_of_the_mean_size": 10.8, "mean_absolute_difference_in_changes_between_members_as_percent_of_their_mean_size": 27.8}}}, {"quantity": "shift from the substrate's own line, of a surface atom that the species has changed, in eV", "methods_and_checks": ["Plane-wave PAW DFT in VASP 6.6.1, as the difference of total energies with and without a core hole, corrected on a surface for the hole's periodic images. Each functional takes the same structure, which r²SCAN+rVV10 in our DFT code relaxed, mostly from a learned potential's proposal. Each element's binding energies are tied to one measured line, so the functionals' agreement on their size shows little, and it's their changes between members that test them. The runs have a frozen core, and on our test molecules r²SCAN's 2p shifts of Al, Si, P and S were on average 6 to 7% larger than all-electron PySCF's, by up to 0.6 eV, and some metals' were off by as large a share or more. A small shift whose initial- and final-state parts nearly cancel can be off by a larger one. A member with unlike atoms of an element gives the sort that its note names. Unless the quantity names an element, that atom can be of another element from one member to the next, as the one that binds comes first. Outside metals each face has its own zero, its vacuum level, so a change of binding energy between faces includes that of their potentials, and spectra wouldn't show it as it stands. Members can differ in their site and coverage, and their own records have the known errors."], "members": [{"member": "Mo(110), with half a layer of O in threefold hollows (2×1)", "note": "3d5/2 of surface Mo bonded to O and 10 Mo, and to O of the species", "r²SCAN": 0.3, "RPBE": 0.24, "PBEsol": 0.25}, {"member": "Ru(0001), with a quarter layer of O in hcp hollows (2×2)", "note": "3d5/2 of surface Ru bonded to 9 Ru, and to O of the species", "r²SCAN": -0.28, "RPBE": -0.26, "PBEsol": -0.23}, {"member": "Ir(111), with a quarter layer of O in fcc hollows (2×2)", "note": "4f7/2 of surface Ir bonded to 9 Ir, and to O of the species", "r²SCAN": -0.32, "RPBE": -0.33, "PBEsol": -0.3}], "agreement": {"margin": 0.1, "all methods": {"on_each_member's_sign": {"agree": 3, "disagree": 0}, "on_each_pair's_order": {"agree": 2, "disagree": 0, "too_close_to_tell": 1}}, "RPBE against r²SCAN": {"on_each_member's_sign": {"agree": 3, "disagree": 0}, "on_each_pair's_order": {"agree": 2, "disagree": 0, "too_close_to_tell": 1}, "mean_difference": -0.0167, "mean_absolute_difference_as_percent_of_the_mean_size": 10.0, "mean_absolute_difference_in_changes_between_members_as_percent_of_their_mean_size": 12.9}, "PBEsol against r²SCAN": {"on_each_member's_sign": {"agree": 3, "disagree": 0}, "on_each_pair's_order": {"agree": 2, "disagree": 0, "too_close_to_tell": 1}, "mean_difference": 0.00667, "mean_absolute_difference_as_percent_of_the_mean_size": 13.3, "mean_absolute_difference_in_changes_between_members_as_percent_of_their_mean_size": 16.1}}}]}